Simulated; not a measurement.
{"material": "amorphous SiO₂/largely crystalline HfO₂ with an oxide layer of 50% Sr and 50% Zr", "family": "dipole layers between amorphous silica and largely crystalline hafnia", "design": {"dopant": "Zr", "codopant": "Sr", "share": 50}, "added_cations_1e14_per_cm2": {"Sr": 3.63, "Zr": 3.63}, "method": "Learned potentials made this structure. NEP89 quenched the two films, and PET-MAD relaxed them, and then, with every mass set to 25 u, melted the middle of the stack at 5000 K, held it at 3200 K for 4.5 ps, cooled it to 1400 K in 9 ps and then to 100 K, and relaxed it. r²SCAN at 500 eV (PAW, Γ point, dipole correction) then relaxed it for up to 12 steps, towards 0.12 eV/Å. Atoms tagged 0 stayed where the potentials put them, and those tagged 2 moved as one body. The undoped stacks' and crystalline oxides' values were calculated beforehand in the DFT code, with the same PAW files. A threshold shift is the vacuum step of a blank, which is the same stack with a layer of HfO₂, less this stack's.", "check_against_measurements": "This method missed its check: for six elements, differences between mean shifts were 0.32 V off, where 0.25 was allowed and predicting no change gives 0.44. That supports a large change's direction, and not its size. The other quantities are unchecked. Measured with Sr alone, in other stacks: the most negative of five caps of unknown dose (Kirsch et al., Applied Physics Letters, 2008), whose shifts were 0.25 to 0.6 V in size (Sivasubramani et al., VLSI Symposium 2007). No measured shift was compared for Zr.", "limits": "There is no silicon channel, gate metal or fixed charge, and the layer was put at the interface by hand. The potentials have no explicit long-range electrostatics. PET-MAD's energies favour large dipoles more than r²SCAN's do, so it probably exaggerates differences between layers. The slab's free faces can set its gap. The melt's height is fixed by an assumed volume for each oxide, which the added thickness mostly repeats.", "note": "This is one small glass. Its step scatters from glass to glass by 0.6 to 1.2 V, depending on the layer, so only the mean of many is a prediction. A state's shares are as the DFT code divides it among the atoms, and another division would give other shares.", "zero_of_the_shifts": "The blank only adds HfO₂ to HfO₂, which should shift nothing, yet its vacuum step lies 0.26 ± 0.05 V from that of the stack with no layer, for an unknown cause. So the zero of these shifts is unsure by about that much, and those from the blank were mostly more negative than the measured ones.", "threshold_shift_of_all_cells_V": {"mean": -0.602, "standard_error": 0.078, "cells": 128, "mean_from_the_stack_with_no_layer": -0.338}, "r2SCAN": {"vacuum_step_hafnia_less_silica_eV": -1.514, "slab_gap_eV": 3.954, "highest_filled_state_shares": {"O": 0.94, "Si": 0.05, "Hf": 0.0, "Zr": 0.0, "Sr": 0.01}, "lowest_empty_state_shares": {"O": 0.39, "Si": 0.0, "Hf": 0.61, "Zr": 0.0, "Sr": 0.0}, "threshold_shift_V": 0.284, "largest_force_left_eV_per_angstrom": 0.039, "dopants": {"Sr": {"effective_coordination_number": 5.33, "oxygen_bond_angstrom": 2.558, "share_of_its_oxygens_on_Si": 0.33, "share_of_its_oxygens_on_Hf": 0.52}, "Zr": {"effective_coordination_number": 4.72, "oxygen_bond_angstrom": 2.045, "share_of_its_oxygens_on_Si": 0.33, "share_of_its_oxygens_on_Hf": 0.4}}, "Si_O_Si_bridges": 44, "oxygens_on_one_Si": 8, "O_O_bonds": 0}, "structure_from_the_learned_potentials": {"cell_angstrom": [10.5, 10.5, 29.0], "elements": "O Si O O Si Si O O O O O Si O Si O Si O O Si O O O O Si Si O Si O Si O Si O O O Si Si O O Si O O O Si O Si O Si Si Si O O O Si Si O O O Si O O O O O O O Si O O O O O O O O O Hf Hf O O O O O O O O Hf O O O O O O O Hf O O O O O O Hf Hf O O O O Hf O Hf Hf O O O Hf Hf O O O O Hf O O O Hf O Hf O O O Hf Hf Hf O Hf O Hf O Hf Hf Hf Hf O O Hf Zr O O Sr O O O O Zr O O Zr Sr O O O Zr O Sr Sr", "tags": "10000011001001100010110110111100101010111001000100110000111000100000101021221112222212211222121221111221111112211112122111212222222222111122111111111111111111111111", "positions_angstrom": [[8.345, 9.464, 9.546], [5.124, 1.172, 6.137], [5.323, 3.706, 8.475], [8.865, 1.651, 5.84], [7.66, 2.62, 6.358], [10.136, 1.412, 6.81], [7.418, 1.008, 12.463], [3.625, 0.626, 10.186], [8.237, 4.099, 6.106], [4.528, 6.225, 8.481], [9.44, 6.746, 15.802], [8.641, 9.618, 7.966], [7.549, 8.554, 5.115], [3.302, 1.308, 11.627], [2.961, 2.853, 11.729], [0.167, 6.698, 8.501], [8.772, 8.165, 7.264], [3.753, 8.69, 8.942], [2.885, 9.982, 9.29], [9.89, 0.076, 7.688], [8.917, 2.837, 10.349], [4.764, 1.026, 12.391], [0.75, 8.021, 7.704], [9.328, 6.722, 11.409], [0.862, 10.496, 11.094], [2.434, 0.303, 8.0], [7.216, 8.678, 10.413], [7.978, 7.719, 11.463], [2.207, 4.159, 11.002], [3.297, 4.467, 9.85], [5.025, 7.752, 8.525], [9.002, 6.321, 5.296], [6.162, 1.754, 10.191], [10.246, 2.674, 7.838], [10.055, 2.802, 14.475], [6.013, 2.256, 8.671], [10.15, 9.875, 11.928], [3.163, 4.462, 7.077], [10.338, 2.611, 9.55], [1.882, 5.257, 12.073], [6.223, 9.726, 11.145], [3.552, 1.296, 5.756], [1.809, 5.321, 6.775], [1.999, 0.507, 12.188], [9.44, 5.14, 6.324], [1.423, 5.681, 8.328], [2.34, 0.419, 6.39], [8.558, 3.673, 11.719], [8.935, 7.883, 5.656], [7.305, 10.165, 7.242], [1.628, 9.428, 10.151], [9.551, 3.106, 12.924], [4.047, 4.688, 8.469], [1.264, 8.144, 6.155], [5.156, 1.198, 7.774], [0.493, 4.634, 6.055], [6.27, 7.768, 9.522], [6.158, 0.814, 11.486], [0.368, 1.167, 10.092], [9.471, 5.82, 7.802], [0.996, 1.225, 5.985], [10.416, 8.448, 5.252], [8.834, 5.198, 11.285], [2.024, 6.709, 5.909], [6.22, 2.295, 5.646], [6.49, 9.203, 6.194], [7.465, 2.416, 7.963], [5.609, 8.139, 7.049], [10.208, 7.042, 10.049], [2.268, 9.375, 5.868], [0.886, 3.666, 10.143], [5.518, 10.246, 5.459], [4.472, 5.062, 23.835], [5.736, 5.11, 20.25], [6.956, 10.31, 22.068], [8.431, 3.311, 23.454], [9.543, 6.538, 19.862], [5.536, 8.546, 20.138], [0.496, 5.046, 20.222], [1.707, 3.307, 22.069], [4.474, 8.559, 23.832], [6.954, 3.312, 22.072], [9.679, 3.319, 21.867], [4.475, 1.56, 23.832], [2.685, 5.573, 16.522], [5.842, 5.062, 22.362], [4.432, 10.313, 21.875], [5.837, 7.193, 13.986], [7.703, 5.194, 14.625], [1.707, 6.807, 22.071], [2.032, 1.555, 23.882], [9.726, 1.563, 23.821], [5.912, 10.208, 17.966], [0.593, 5.058, 22.354], [3.094, 1.165, 19.836], [7.286, 8.562, 23.883], [2.031, 5.055, 23.884], [8.096, 7.542, 19.063], [0.307, 6.948, 18.243], [3.26, 0.529, 15.855], [8.649, 4.946, 16.48], [0.596, 8.557, 22.351], [4.428, 6.813, 21.876], [8.442, 4.805, 19.862], [5.761, 1.687, 20.222], [4.91, 4.566, 14.955], [6.795, 8.38, 17.889], [3.151, 9.397, 18.734], [4.788, 10.449, 19.632], [0.597, 1.557, 22.351], [7.287, 1.56, 23.882], [3.066, 5.446, 19.543], [6.25, 1.827, 15.118], [1.384, 10.276, 19.618], [3.487, 3.142, 19.778], [2.032, 8.559, 23.882], [0.425, 1.539, 20.188], [6.956, 6.81, 22.072], [1.709, 10.308, 22.066], [9.982, 3.289, 19.596], [4.8, 3.26, 18.397], [1.132, 8.502, 15.648], [9.725, 5.063, 23.828], [6.74, 3.571, 19.239], [9.727, 8.559, 23.823], [8.432, 6.809, 23.455], [4.427, 3.316, 21.877], [9.679, 6.812, 21.867], [7.285, 5.06, 23.885], [3.177, 3.306, 23.461], [8.433, 10.309, 23.452], [5.844, 1.56, 22.36], [9.682, 10.311, 21.867], [3.179, 10.307, 23.458], [0.542, 8.609, 20.289], [4.617, 6.648, 19.754], [1.908, 3.315, 18.526], [1.599, 5.29, 18.116], [3.179, 6.807, 23.461], [5.845, 8.561, 22.36], [2.624, 9.437, 16.665], [6.916, 7.225, 16.21], [8.792, 3.164, 15.503], [10.148, 8.341, 16.927], [4.98, 6.518, 15.745], [9.724, 6.947, 12.968], [10.154, 4.385, 17.747], [3.187, 3.008, 16.057], [0.874, 3.574, 14.891], [5.154, 6.988, 17.895], [7.048, 3.599, 12.316], [9.964, 1.159, 14.615], [8.95, 0.09, 13.294], [7.057, 4.39, 17.443], [3.991, 8.272, 15.741], [6.512, 3.566, 14.278], [5.233, 10.135, 14.565], [7.931, 9.267, 14.267], [8.427, 9.337, 17.057], [8.335, 2.354, 18.943], [7.818, 7.208, 14.225], [0.764, 9.981, 17.763], [7.894, 1.17, 16.849], [1.193, 6.042, 14.172]]}, "structure_after_r2SCAN": {"cell_angstrom": [10.5, 10.5, 29.0], "elements": "O Si O O Si Si O O O O O Si O Si O Si O O Si O O O O Si Si O Si O Si O Si O O O Si Si O O Si O O O Si O Si O Si Si Si O O O Si Si O O O Si O O O O O O O Si O O O O O O O O O Hf Hf O O O O O O O O Hf O O O O O O O Hf O O O O O O Hf Hf O O O O Hf O Hf Hf O O O Hf Hf O O O O Hf O O O Hf O Hf O O O Hf Hf Hf O Hf O Hf O Hf Hf Hf Hf O O Hf Zr O O Sr O O O O Zr O O Zr Sr O O O Zr O Sr Sr", "tags": "10000011001001100010110110111100101010111001000100110000111000100000101021221112222212211222121221111221111112211112122111212222222222111122111111111111111111111111", "positions_angstrom": [[8.349, 9.459, 9.546], [5.124, 1.172, 6.137], [5.323, 3.706, 8.475], [8.865, 1.651, 5.84], [7.66, 2.62, 6.358], [10.136, 1.412, 6.81], [7.376, 1.14, 12.473], [3.615, 0.626, 10.187], [8.237, 4.099, 6.106], [4.528, 6.225, 8.481], [9.781, 7.072, 15.672], [8.641, 9.618, 7.966], [7.549, 8.554, 5.115], [3.294, 1.312, 11.629], [2.924, 2.853, 11.729], [0.167, 6.698, 8.501], [8.772, 8.165, 7.264], [3.753, 8.69, 8.942], [2.883, 9.98, 9.288], [9.89, 0.076, 7.688], [8.942, 2.892, 10.288], [4.759, 1.047, 12.373], [0.75, 8.021, 7.704], [9.457, 6.804, 11.393], [0.866, 10.524, 11.061], [2.434, 0.303, 8.0], [7.235, 8.678, 10.437], [8.02, 7.682, 11.453], [2.222, 4.173, 10.987], [3.321, 4.436, 9.844], [5.025, 7.752, 8.525], [9.002, 6.321, 5.296], [6.155, 1.761, 10.184], [10.246, 2.674, 7.838], [10.315, 2.977, 14.38], [6.013, 2.256, 8.671], [10.106, 9.99, 11.881], [3.163, 4.462, 7.077], [10.372, 2.637, 9.522], [1.937, 5.33, 12.0], [6.285, 9.745, 11.196], [3.552, 1.296, 5.756], [1.809, 5.321, 6.775], [1.984, 0.514, 12.178], [9.44, 5.14, 6.324], [1.423, 5.681, 8.328], [2.34, 0.419, 6.39], [8.692, 3.731, 11.665], [8.935, 7.883, 5.656], [7.305, 10.165, 7.242], [1.62, 9.43, 10.146], [9.66, 2.962, 12.818], [4.047, 4.688, 8.469], [1.264, 8.144, 6.155], [5.156, 1.198, 7.774], [0.493, 4.634, 6.055], [6.254, 7.798, 9.547], [6.16, 0.84, 11.486], [0.41, 1.2, 10.052], [9.471, 5.82, 7.802], [0.996, 1.225, 5.985], [10.416, 8.448, 5.252], [9.136, 5.236, 11.352], [2.024, 6.709, 5.909], [6.22, 2.295, 5.646], [6.49, 9.203, 6.194], [7.465, 2.416, 7.963], [5.609, 8.139, 7.049], [10.242, 7.13, 10.004], [2.268, 9.375, 5.868], [0.901, 3.697, 10.128], [5.518, 10.246, 5.459], [4.977, 5.392, 23.596], [6.213, 5.454, 20.017], [7.462, 10.641, 21.829], [8.936, 3.641, 23.216], [10.005, 6.843, 19.639], [6.014, 8.875, 19.877], [0.977, 5.362, 19.986], [2.212, 3.638, 21.83], [4.979, 8.89, 23.593], [7.459, 3.642, 21.833], [10.184, 3.65, 21.628], [4.98, 1.891, 23.593], [3.073, 5.915, 16.289], [6.347, 5.392, 22.123], [4.937, 10.643, 21.636], [6.111, 7.466, 13.822], [8.06, 5.517, 14.491], [2.212, 7.138, 21.832], [2.537, 1.886, 23.643], [10.232, 1.893, 23.582], [6.299, 10.525, 17.705], [1.098, 5.388, 22.115], [3.562, 1.511, 19.652], [7.791, 8.892, 23.644], [2.536, 5.386, 23.645], [8.564, 7.81, 18.806], [0.775, 7.258, 18.038], [3.592, 0.858, 15.638], [9.073, 5.251, 16.294], [1.101, 8.887, 22.113], [4.933, 7.143, 21.638], [8.913, 5.113, 19.659], [6.276, 1.98, 19.985], [5.262, 4.844, 14.875], [7.19, 8.691, 17.72], [3.571, 9.764, 18.495], [5.232, 10.791, 19.395], [1.102, 1.887, 22.112], [7.792, 1.89, 23.643], [3.521, 5.732, 19.328], [6.59, 2.104, 15.088], [1.842, 10.609, 19.399], [3.923, 3.485, 19.554], [2.537, 8.889, 23.644], [0.912, 1.884, 19.963], [7.461, 7.141, 21.834], [2.214, 10.638, 21.827], [10.436, 3.602, 19.372], [5.258, 3.562, 18.204], [1.454, 8.815, 15.444], [10.23, 5.393, 23.589], [7.194, 3.888, 19.036], [10.232, 8.889, 23.584], [8.938, 7.139, 23.217], [4.932, 3.646, 21.638], [10.184, 7.142, 21.628], [7.79, 5.391, 23.646], [3.682, 3.637, 23.222], [8.938, 10.639, 23.214], [6.349, 1.89, 22.122], [10.188, 10.642, 21.628], [3.684, 10.637, 23.22], [1.053, 8.922, 20.063], [5.045, 6.957, 19.549], [2.377, 3.622, 18.257], [2.035, 5.605, 17.907], [3.684, 7.137, 23.222], [6.35, 8.891, 22.121], [2.941, 9.78, 16.445], [7.218, 7.625, 16.014], [9.053, 3.438, 15.35], [10.519, 8.651, 16.768], [5.28, 6.837, 15.593], [9.95, 7.191, 12.871], [10.614, 4.693, 17.525], [3.522, 3.292, 15.84], [1.088, 3.863, 14.672], [5.525, 7.292, 17.702], [7.21, 3.772, 12.284], [10.263, 1.357, 14.65], [9.111, 0.501, 13.22], [7.475, 4.758, 17.265], [4.294, 8.585, 15.587], [6.861, 3.848, 14.273], [5.646, 10.41, 14.536], [8.219, 9.603, 14.183], [8.81, 9.646, 16.915], [8.797, 2.678, 18.728], [8.084, 7.535, 14.07], [1.137, 10.309, 17.581], [8.289, 1.427, 16.722], [1.487, 6.394, 14.033]]}, "run_times": ["melt and quench of 2 cells with the learned potential PET-MAD, 64 runs (164 atoms): 3,184 to 4,962 s each on 4 vCPUs (AMD EPYC, Intel Xeon).", "r²SCAN relaxation, 128 runs (164 atoms): 120 to 1,260 s each on 16 vCPUs (AMD EPYC, Intel Xeon).", "HSE06 single point, 4 runs (164 atoms): 461 to 1,024 s each on 16 vCPUs (AMD EPYC, Intel Xeon)."]}